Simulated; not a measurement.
{"formula": "VP2O7", "space_group": "Fdd2", "property": "band gap", "method": {"name": "HSE06, without phonons or spin–orbit coupling", "program": "dft", "known_error": "In our tests on seven magnetic oxides of Ti or V, HSE06's gap was 0.9 to 2.2 eV wider than the measured one."}, "notes": ["Excitations within a partly filled d shell can absorb light far below this gap.", "Coordinates of k are in the reciprocal axes of the conventional cell.", "The remaining notes are on the crystal's structure and ground state.", "r²SCAN+U can choose the wrong magnetic order, or give one to a crystal that really has none.", "A U can give moments to a compound with one d electron that really has none, as it does the metal SrVO₃, and VO₂, whose ions really pair."], "caution": "The crystal's structure or ground state is in some doubt; see the notes after the results.", "values": {"band_gap_eV": 4.24, "gap_type": "direct", "valence_top_at": "zone-boundary point k = (1, 1, 0)", "conduction_bottom_at": "zone-boundary point k = (1, 1, 0)", "least_direct_gap_eV": 4.24, "sizes_of_the_largest_moments_within_atomic_spheres_μB": {"V": 0.71, "O": 0.12}}, "structure": {"cell": {"a": 15.522, "b": 15.589, "c": 4.246}, "sites": [["V", "8a", 0, 0, 0], ["P", "16b", 0.0448, 0.2055, 0.2258], ["O", "8a", 0, 0, 0.6271], ["O", "16b", 0.029, 0.1222, 0.07], ["O", "16b", 0.0292, 0.2816, 0.9807], ["O", "16b", 0.1201, 0.4721, 0.6254]], "relaxed_in": "r²SCAN+U (U = 1 eV on V)", "starting_structure": "a calculated one from the Open Quantum Materials Database"}, "ground_state": {"method": "r²SCAN+U", "program": "dft", "energy_above_hull_meV_per_atom": 28, "band_gap_eV": 2.55, "magnetic_order": "antiferromagnetic"}, "notes_on_the_results": {"notes": ["The conduction bands are as low at the zone-boundary point k = (0, 1, 0), to within 0.01 eV.", "The remaining notes are on the crystal's structure and ground state.", "The crystal lies 28 meV per atom above another structure of this formula, one from Alexandria in space group P-1."]}, "run_times": {"this_property": ["HSE06 single point with band energies (20 atoms, 24 k-points, bands at 1 k-point, spin-polarised): 56 s on 16 vCPUs (AMD EPYC)."]}}